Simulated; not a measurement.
{"formula": "Na2CaPuF8", "space_group": "I-4m2", "property": "electric field gradients and quadrupole couplings", "method": {"name": "r²SCAN+U (U = 1 eV on Pu)", "program": "dft", "known_error": "In our tests on 74 crystals, none a known magnet or with a U, 83 quadrupole couplings lay typically 10% from the measured ones, but small ones can be far off, and in four salts with nearly degenerate d orbitals Fe's Mössbauer splittings were mostly 1.6 to 3 times too large."}, "notes": ["The gradients are for atoms at rest. Vzz is the tensor's principal value of largest size. A coupling is the size of eQVzz/h, for the isotope's tabulated quadrupole moment Q (Stone, IAEA, INDC(NDS)-0833, 2021). A site's number counts its element's sites in the structure's order.", "Spin–orbit coupling is left out, which can move the gradients at and beside Pu. In our tests it moved some heavy elements' by next to nothing, and Bi's in Bi₂Se₃ by over half.", "The remaining notes are on the crystal's structure and ground state.", "r²SCAN+U can choose the wrong magnetic order, or give one to a crystal that really has none."], "caution": "The crystal's structure or ground state is in some doubt; see the notes after the results.", "structure": {"cell": {"a": 5.443, "c": 10.847}, "sites": [["Na", "2a", 0, 0, 0], ["Na", "2c", 0, 0.5, 0.25], ["Ca", "2b", 0, 0, 0.5], ["Pu", "2d", 0, 0.5, 0.75], ["F", "16j", 0.2352, 0.2572, 0.6282]], "relaxed_in": "r²SCAN+U (U = 1 eV on Pu)", "starting_structure": "a calculated one from the Open Quantum Materials Database"}, "values": {"sites": {"Na1": {"Vzz_1e21_V_per_m2": 0.071, "asymmetry": 0.09, "Vzz_axis": "at 78° to its shortest bond (to F)", "isotope": "23Na", "quadrupole_coupling_size_MHz": 0.179, "highest_NQR_line_MHz": 0.089}, "Na2": {"Vzz_1e21_V_per_m2": 0.23, "asymmetry": 0.19, "Vzz_axis": "at 84° to its shortest bond (to F)", "isotope": "23Na", "quadrupole_coupling_size_MHz": 0.576, "highest_NQR_line_MHz": 0.289}, "Ca": {"Vzz_1e21_V_per_m2": 0.52, "asymmetry": 0.51, "isotope": "43Ca", "quadrupole_coupling_size_MHz": 0.514, "highest_NQR_line_MHz": 0.107}, "Pu": {"Vzz_1e21_V_per_m2": null}, "F": {"Vzz_1e21_V_per_m2": 4.6, "asymmetry": 0.15}}}, "ground_state": {"method": "r²SCAN+U", "program": "dft", "energy_above_hull_meV_per_atom": 0, "magnetic_order": "ferromagnetic", "kind_of_order_is_decided_in_this_method": false}, "notes_on_the_results": {"notes": ["In 10²¹ V/m², Vzz comes out as +9.2 (asymmetry 0.68) at Pu. That isn't given as a value, since the f shell may be partly filled, and this calculation can't be relied on for which of its orbitals are filled.", "The gradients are those of the magnetic state, whose order, uneven filling of the orbitals or slight distortion can give a site a gradient or an asymmetry that the structure's symmetry forbids. Where it makes a site's atoms differ, the largest is given. Vzz runs from +2.47 to +4.60 at F. An NQR line leaves out the hyperfine field of that order, which would split it.", "The remaining notes are on the crystal's structure and ground state.", "The ground state's moments on plutonium are the spins alone, without the orbital moments that spin–orbit coupling brings. The real moments on plutonium, and their order, may be quite different, or they may vanish.", "The magnetic order is undecided, since the lowest states are too close to rank with confidence.", "The gap depends on the order: in r²SCAN+U and on the same k-points, another state, with opposed spins and no net moment, has a gap that is 0.08 eV wider.", "An order of the f orbitals shifts atoms by up to 0.02 Å, which is averaged out in the structure that is given.", "The electrons with a U may settle in several states, and this is the lowest that a search found in this cell."]}, "run_times": {"this_property": ["r²SCAN+U single point with electric field gradients (12 atoms, 256 k-points, spin-polarised): 82 s on 16 vCPUs (Intel Xeon)."]}}